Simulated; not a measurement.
{"formula": "CaPd2GeSi", "space_group": "P4/nmm", "property": "relaxed structure and formation energy", "method": {"name": "r²SCAN", "program": "our DFT code", "known_error": "On alloys and other crystals with few anions or none in our tests, it missed measured formation enthalpies by 0.05 eV per atom and volumes by 1.5% on average. Its competing phases and elements may have used any of our builds. Put on one zero, their energies agreed within 0.13 meV per atom in nine of ten, but about one magnetic run in fifty ended in another state."}, "notes": ["A learned potential took the relaxation's first steps, and DFT finished it. No distortion of lower symmetry was looked for, except any that an order of spins or orbitals brings, so the crystal may be unstable against one.", "The hull is built from a list of measured and predicted phases of these elements, in the same method. Most of those were relaxed by a learned potential and then loosely by DFT, which in a few left the potential's cell as it was.", "In our tests the cohesive energies of 22 transition metals missed by 0.4 eV per atom on average, and a compound carries its elements' errors in proportion.", "The states at the Fermi level are averaged over about 0.1 eV.", "A label such as Pd1 counts that element's sites, in the structure's order."], "structure": {"origin_choice": 2, "cell": {"a": 4.214, "c": 10.194}, "sites": [["Ca", "2c", 0.25, 0.25, 0.2499], ["Pd", "2a", 0.75, 0.25, 0], ["Pd", "2c", 0.25, 0.25, 0.6434], ["Ge", "2b", 0.75, 0.25, 0.5], ["Si", "2c", 0.25, 0.25, 0.8777]], "relaxed_in": "r²SCAN", "before_relaxation": {"source": "a calculated one from the Open Quantum Materials Database", "space_group": "P4/nmm", "origin_choice": 2, "cell": {"a": 4.278, "c": 10.135}, "sites": [["Ca", "2c", 0.25, 0.25, 0.2493], ["Pd", "2a", 0.75, 0.25, 0], ["Pd", "2c", 0.25, 0.25, 0.6432], ["Ge", "2b", 0.75, 0.25, 0.5], ["Si", "2c", 0.25, 0.25, 0.8795]]}}, "values": {"formation_energy_eV_per_atom": -0.739, "energy_above_hull_meV_per_atom": 35, "cohesive_energy_eV_per_atom": 4.5, "band_gap_eV": 0.0, "states_at_fermi_level_per_eV_per_atom": 0.45, "unenhanced_sommerfeld_coefficient_mJ_per_K2_per_mol_of_atoms": 1.05, "density_g_per_cm3": 6.49, "volume_Å3_per_atom": 18.1, "magnetic_order": "none", "dimensions_of_bonding": 3, "is_polar": false, "nearest_neighbours_Å": {"Pd–Si": 2.39, "Pd–Ge": 2.56, "Ca–Pd": 3.17}, "neighbours": {"Ca": "8 Pd (4 at 3.17 and 4 at 3.31 Å), 4 Si at 3.25 Å and 4 Ge at 3.31 Å [1 more Si at 3.79 Å]", "Pd1": "4 Si at 2.45 Å, 4 Pd at 2.98 Å and 4 Ca at 3.31 Å", "Pd2": "1 Si at 2.39 Å, 4 Ge at 2.56 Å and 4 Ca at 3.17 Å", "Ge": "4 Pd at 2.56 Å, 4 Ge at 2.98 Å and 4 Ca at 3.31 Å [distorted cuboctahedron]", "Si": "5 Pd (1 at 2.39 and 4 at 2.45 Å) and 4 Ca at 3.25 Å [1 more Ca at 3.79 Å]"}, "shortest_distances_of_other_pairs_Å": {"Si–Si": 3.89}, "lowest_mixture_of_other_formulas": [{"formula": "CaPd2Ge2", "space_group": "I4/mmm", "share_of_atoms": 0.5, "formation_energy_eV_per_atom": -0.729, "structure_is_from": "the Materials Project"}, {"formula": "CaPd2Si2", "space_group": "I4/mmm", "share_of_atoms": 0.5, "formation_energy_eV_per_atom": -0.815, "structure_is_from": "the Materials Project"}], "energy_above_that_mixture_meV_per_atom": 33}, "repeats": [{"of": "relaxation and ground state", "report": ["VASP relaxed CaPd₂GeSi again in r²SCAN, from our DFT code's structure but with its own starting spins, with VASP's own PAW files and energies of the elements. Our DFT code's values are in brackets.", "It has space group P4/nmm, with a = 4.231 Å (4.214 Å), c = 10.116 Å (10.194 Å), and no atom shifted by more than 0.009 Å within the cell.", "Formation energy: −0.742 eV per atom (−0.739).", "Volume: 18.11 Å³ per atom (18.10).", "Gap: 0.00 eV (0.00)."], "run_times": {"this_calculation": ["The learned potential PET-OMat, finite-difference Hessian to precondition DFT's relaxation, 2 runs (10 atoms): 14 to 15 s each on 4 vCPUs (AMD EPYC)."]}}], "notes_on_the_results": {"notes": ["The formation energy is relative to fcc Ca, fcc Pd (ferromagnetic in r²SCAN, unlike the real metal; the moments lower that metal by about 10 meV per Pd atom), diamond Ge and diamond Si.", "The crystal lies 35 meV per atom above another structure of this formula, one built by analogy with a form of CePd₂GeSi, in space group I4mm. That structure has a formation energy of −0.774 eV per atom and 18.0 Å³ per atom, and is listed with 5 atoms in its primitive cell. On its own mesh of k-points, that structure's gap is zero in r²SCAN.", "No lower state came from starting with parallel or opposed spins."]}, "run_times": {"relaxation_and_ground_state": ["The learned potential PET-MAD, first guess at the structure, which DFT may not use (10 atoms): 18 s on 4 vCPUs (AMD EPYC).", "Our DFT code, r²SCAN single point, 10 runs (10 atoms): from 9 s (216 k-points, light settings) to 42 s (196 k-points, spin-polarised, light settings) on 4 vCPUs (AMD EPYC), summing to 3.0 min.", "Our DFT code, r²SCAN single point, 3 runs (20 atoms, spin-polarised, light settings): from 11 s (98 k-points) to 15 s (108 k-points) on 16 vCPUs (AMD EPYC), summing to 41 s.", "Our DFT code, r²SCAN relaxation (10 atoms, 216 k-points, 6 steps): 25 s on 4 vCPUs (AMD EPYC).", "Our DFT code, r²SCAN relaxation (10 atoms, 486 k-points, 5 steps): 11 s on 16 vCPUs (AMD EPYC).", "Our DFT code, r²SCAN single point with band energies (10 atoms, 256 k-points, bands at 126 k-points): 10 s on 16 vCPUs (AMD EPYC).", "Together these used 32 vCPU-minutes."]}}